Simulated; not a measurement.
{"formula": "MgPt3Zn2", "space_group": "P4/mmm", "property": "relaxed structure and formation energy", "method": {"name": "r²SCAN", "program": "our DFT code", "known_error": "On alloys and other crystals with few anions or none in our tests, it missed measured formation enthalpies by 0.05 eV per atom and volumes by 1.5% on average. Its competing phases and elements may have used any of our builds. Put on one zero, their energies agreed within 0.13 meV per atom in nine of ten, but about one magnetic run in fifty ended in another state."}, "notes": ["A learned potential took the relaxation's first steps, and DFT finished it. No distortion of lower symmetry was looked for, except any that an order of spins or orbitals brings, so the crystal may be unstable against one.", "The values with spin–orbit coupling rest on a further run, with no atom moved. All the others leave it out. In our tests on six compounds, our DFT code and VASP differed by 0.01 eV per atom on average in the coupling's effect on the formation energy.", "The hull is built from a list of measured and predicted phases of these elements, in the same method. Most of those were relaxed by a learned potential and then loosely by DFT, which in a few left the potential's cell as it was.", "In our tests the cohesive energies of 22 transition metals missed by 0.4 eV per atom on average, and a compound carries its elements' errors in proportion.", "The states at the Fermi level are averaged over about 0.1 eV.", "A label such as Pt1 counts that element's sites, in the structure's order.", "The formation energy is relative to hcp Mg, fcc Pt and hcp Zn."], "structure": {"cell": {"a": 2.896, "c": 10.426}, "sites": [["Mg", "1a", 0, 0, 0], ["Pt", "1d", 0.5, 0.5, 0.5], ["Pt", "2h", 0.5, 0.5, 0.177], ["Zn", "2g", 0, 0, 0.3377]], "relaxed_in": "r²SCAN", "before_relaxation": {"source": "a calculated one from the Alexandria database", "space_group": "P4/mmm", "cell": {"a": 2.905, "c": 10.675}, "sites": [["Mg", "1a", 0, 0, 0], ["Pt", "1d", 0.5, 0.5, 0.5], ["Pt", "2h", 0.5, 0.5, 0.1746], ["Zn", "2g", 0, 0, 0.3365]]}}, "values": {"formation_energy_eV_per_atom": -0.727, "energy_above_hull_meV_per_atom": 6, "cohesive_energy_eV_per_atom": 4.34, "band_gap_eV": 0.0, "states_at_fermi_level_per_eV_per_atom": 0.2, "unenhanced_sommerfeld_coefficient_mJ_per_K2_per_mol_of_atoms": 0.47, "density_g_per_cm3": 14.06, "volume_Å3_per_atom": 14.58, "magnetic_order": "none", "formation_energy_with_spin_orbit_eV_per_atom": -0.692, "band_gap_with_spin_orbit_eV": 0.0, "states_at_fermi_level_with_spin_orbit_per_eV_per_atom": 0.2, "dimensions_of_bonding": 3, "is_polar": false, "nearest_neighbours_Å": {"Pt–Zn": 2.65, "Mg–Pt": 2.76}, "neighbours": {"Mg": "8 Pt at 2.76 Å and 4 Mg at 2.90 Å [cuboctahedron]", "Pt1": "8 Zn at 2.66 Å and 4 Pt at 2.90 Å [cuboctahedron]", "Pt2": "4 Zn at 2.65 Å, 4 Mg at 2.76 Å and 4 Pt at 2.90 Å [cuboctahedron]", "Zn": "8 Pt (4 at 2.65 and 4 at 2.66 Å) and 4 Zn at 2.90 Å [cuboctahedron]"}, "shortest_distances_of_other_pairs_Å": {"Mg–Zn": 3.52}, "lowest_mixture_of_other_formulas": [{"formula": "MgPt4Zn3", "space_group": "I4/mmm", "share_of_atoms": 0.667, "formation_energy_eV_per_atom": -0.71, "structure_is_from": "Alexandria"}, {"formula": "MgPt2Zn", "space_group": "I4/mmm", "share_of_atoms": 0.333, "formation_energy_eV_per_atom": -0.78, "structure_is_from": "OQMD"}], "energy_above_that_mixture_meV_per_atom": 6}, "notes_on_the_results": {"notes": ["Another structure of this formula, one from Alexandria in space group Cmmm, lies 4 meV per atom below the crystal, which counts as a tie, and has nearly the same volume.", "No lower state came from starting with parallel spins."]}, "run_times": {"relaxation_and_ground_state": ["The learned potential PET-MAD, first guess at the structure, which DFT may not use (6 atoms): 12 s on 4 vCPUs (AMD EPYC).", "Our DFT code, r²SCAN single point, 5 runs (6 atoms): from 5 s (392 k-points, light settings) to 9 s (392 k-points, spin-polarised, light settings) on 4 vCPUs (AMD EPYC), summing to 38 s.", "Our DFT code, r²SCAN relaxation (6 atoms, 486 k-points, 7 steps): 14 s on 4 vCPUs (AMD EPYC).", "Our DFT code, r²SCAN relaxation (6 atoms, 972 k-points, 4 steps): 9 s on 16 vCPUs (AMD EPYC).", "Our DFT code, r²SCAN single point with band energies (6 atoms, 484 k-points, bands at 241 k-points): 18 s on 4 vCPUs (AMD EPYC).", "Our DFT code, r²SCAN single point with density of states (6 atoms, 200 k-points, 1,600-point k-mesh for the density of states): 11 s on 4 vCPUs (AMD EPYC).", "Our DFT code, r²SCAN+SOC single point with density of states (6 atoms, 200 k-points, 1,600-point k-mesh for the density of states): 14 s on 16 vCPUs (AMD EPYC).", "Together these used 12 vCPU-minutes."]}}